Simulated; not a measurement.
{"formula": "NaLiSiAs2", "space_group": "C2/m", "property": "band gap", "method": {"name": "HSE06, without phonons or spin–orbit coupling, but for the values that name the coupling", "program": "dft", "known_error": "In our tests on 27 semiconductors to which it gave under 1 eV, HSE06 missed the measured gap by 0.2 eV on average."}, "notes": ["HSE06's band edges were sought on its k-mesh, at points where the ground state's bands lie at or near their edges, and where its own levels pointed to a narrower gap. So a place that symmetry doesn't fix is usually taken from those bands, and is only rough.", "Coordinates of k are in the reciprocal axes of the conventional cell."], "structure": {"cell": {"a": 13.546, "b": 3.872, "c": 9.863, "beta": 124.68}, "sites": [["Na", "4i", 0.2026, 0, 0.1379], ["Li", "4i", 0.3492, 0, 0.5848], ["Si", "4i", 0.0357, 0, 0.6803], ["As", "4i", 0.1554, 0, 0.5777], ["As", "4i", 0.4399, 0, 0.155]], "relaxed_in": "r²SCAN", "starting_structure": "a calculated one from the Alexandria database"}, "values": {"band_gap_eV": 0.6, "gap_type": "indirect", "valence_top_at": "zone-boundary point k = (1, 0, 0)", "conduction_bottom_at": "Γ", "least_direct_gap_eV": 0.77, "least_direct_gap_at": "near k = (0.93, 0, −0.16)", "band_gap_with_spin_orbit_eV": 0.6}, "ground_state": {"method": "r²SCAN", "program": "dft", "energy_above_hull_meV_per_atom": 46, "band_gap_eV": 0.28, "magnetic_order": "none"}, "notes_on_the_results": {"notes": ["Spin–orbit coupling doesn't change the gap in r²SCAN on this structure, and so is taken not to change HSE06's."]}, "run_times": {"this_property": ["HSE06 single point with band energies, 5 runs (10 atoms, 81 k-points): from 24 s (bands at 6 k-points) to 34 s (bands at 10 k-points) on 16 vCPUs (Intel Xeon), summing to 2.3 min.", "r²SCAN+SOC single point with band energies (10 atoms, 81 k-points, with a search for the band edges over many further k-points): 12 s on 16 vCPUs (Intel Xeon).", "Together these used 40 vCPU-minutes.", "Of these, the runs added for a study of the band edges with spin–orbit coupling (methods run: r²SCAN+SOC) used 3.2 vCPU-minutes.", "A calculation may also rest on runs that weren't added for it."]}}